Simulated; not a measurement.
{"formula": "SrYAgSe2S", "space_group": "Cmcm", "property": "band gap", "method": {"name": "HSE06, without phonons or spin–orbit coupling, but for the values that name the coupling", "program": "dft", "known_error": "In our tests on 80 compounds of Cu or Ag, HSE06 missed the measured gap by 0.35 eV on average, and was usually too narrow."}, "notes": ["Coordinates of k are in the reciprocal axes of the conventional cell."], "structure": {"cell": {"a": 4.161, "b": 13.646, "c": 10.41}, "sites": [["Ag", "4c", 0, 0.4753, 0.25], ["Sr", "4c", 0, 0.7426, 0.25], ["Y", "4a", 0, 0, 0], ["Se", "8f", 0, 0.3572, 0.0538], ["S", "4c", 0, 0.0826, 0.25]], "relaxed_in": "r²SCAN", "starting_structure": "a calculated one from the Open Quantum Materials Database"}, "values": {"band_gap_eV": 2.31, "gap_type": "indirect", "valence_top_at": "Γ", "conduction_bottom_at": "zone-boundary point k = (0, 1, 0)", "least_direct_gap_eV": 2.65, "least_direct_gap_at": "zone-boundary point k = (0, 1, 0)", "band_gap_with_spin_orbit_eV": 2.26}, "ground_state": {"method": "r²SCAN", "program": "dft", "energy_above_hull_meV_per_atom": 19, "band_gap_eV": 1.84, "magnetic_order": "none"}, "notes_on_the_results": {"notes": ["The gap with spin–orbit coupling is HSE06's, less the 0.05 eV that the coupling takes from the gap in r²SCAN on this structure."]}, "run_times": {"this_property": ["HSE06 single point with band energies (12 atoms, 48 k-points, bands at 1 k-point): 35 s on 16 vCPUs (AMD EPYC).", "r²SCAN+SOC single point with band energies (12 atoms, 48 k-points, with a search for the band edges over many further k-points): 16 s on 16 vCPUs (AMD EPYC).", "Together these used 14 vCPU-minutes.", "Of these, the runs added for a study of the band edges with spin–orbit coupling (methods run: r²SCAN+SOC) used 4.3 vCPU-minutes.", "A calculation may also rest on runs that weren't added for it."]}}